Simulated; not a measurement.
{"formula": "CoNiPt", "space_group": "I4mm", "property": "magnetic ground state among collinear orders", "method": {"name": "r²SCAN", "program": "dft", "known_error": "On metals of V to Ni other than oxides and halides in our tests, it told rightly whether a magnet has a net moment or is an antiferromagnet in 82 of 96, made strong magnets' net moments 14% too large on average, and gave moments to 13 of 22 that have no magnetic order. Its competing phases and elements may have used any of our builds. Put on one zero, their energies agreed within 0.13 meV per atom in nine of ten, but about one magnetic run in fifty ended in another state."}, "notes": ["The moments are spins alone, and a site's is that within a sphere whose radius is about 0.4 of its atom's shortest bond.", "The values with spin–orbit coupling rest on a further run, with no atom moved and the spins started along c. All the others leave it out.", "Moments that are too large can reverse the polarisation's sign, as they do in iron.", "r²SCAN puts the magnetic metals Cr, Fe and Co too low in energy beside many of their compounds, so one that has been made can seem unstable, most of all where that element is among its competing phases.", "In our tests r²SCAN made most magnetic metals' net moments too large, a few by over half. A weak moment can be several times too large, and even a large one may not be real."], "caution": "Some of these results are doubtful; see the notes after them.", "values": {"magnetic_order": "ferromagnetic", "kind_of_order_is_decided_in_this_method": true, "net_moment_μB_per_formula_unit": 3.09, "magnetisation_T": 0.97, "site_moments_μB": {"Co": 2.12, "Ni": 0.87, "Pt": 0.3}, "spin_polarisation_at_fermi_level_percent": -57, "with_spin_orbit": {"sizes_of_spin_moments_μB": {"Co": 2.11, "Ni": 0.86, "Pt": 0.29}, "net_spin_moment_μB_per_formula_unit": 3.06}, "without_it_on_the_same_k_points": {"sizes_of_spin_moments_μB": {"Co": 2.12, "Ni": 0.87, "Pt": 0.3}, "net_spin_moment_μB_per_formula_unit": 3.08}, "list_of_orders": [{"order": "parallel spins", "energy_meV_per_magnetic_atom": 0}, {"order": "spins opposed in none of the Co–Ni pairs at 2.47 Å, none of the Co–Co pairs at 2.64 Å and all of the Co–Ni pairs at 3.72 Å", "energy_meV_per_magnetic_atom": 42}, {"order": "spins opposed in none of the Co–Ni pairs at 2.47 Å, 1/4 of the Co–Co pairs at 2.64 Å and all of the Co–Ni pairs at 3.72 Å (0.8 μB on only half of the Ni)", "energy_meV_per_magnetic_atom": 107}]}, "structure": {"cell": {"a": 2.64, "c": 10.698}, "sites": [["Co", "2a", 0, 0, 0], ["Ni", "2a", 0, 0, 0.3486], ["Pt", "2a", 0, 0, 0.673]], "relaxed_in": "r²SCAN", "starting_structure": "a calculated one from the Alexandria database"}, "ground_state": {"method": "r²SCAN", "program": "dft", "energy_above_hull_meV_per_atom": 59}, "notes_on_the_results": {"notes": ["By their coarse meshes of k-points, the list's energies can be several meV off.", "The polarisation is averaged over about 0.1 eV, and is negative since it favours the minority spin.", "Another structure of this formula, one from Alexandria in space group Imm2, lies 34 meV per atom below the crystal.", "This is the lowest state found from 11 collinear starts. The list's distances and energies, per Co or Ni atom, are from rougher runs with fewer k-points, on the structure relaxed from parallel spins. With the two compared states relaxed and with the full k-points, the best other state lies 39 meV per Co or Ni atom higher. The list leaves out further states, from +133 up."]}}